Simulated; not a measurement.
{"material": "amorphous Ta₁O₂.₁₄N₀.₂₄ on monolayer WSe₂", "family": "amorphous insulators on monolayer channels", "design": {"channel": "WSe2", "host": "Ta", "guest": null, "share": 0.4, "nitrogen": 0.1}, "what": "one periodic stack of amorphous Ta₁O₂.₁₄N₀.₂₄ and monolayer WSe₂, with two interfaces", "formula": "Ta35W12H8N9O78Se24", "method": "A stack is periodic, with one perfect trigonal prismatic sheet of 12 formula units between the two faces of a film of the insulator. The film was melted and quenched alone by the learned potential PET-MAD, with every mass set to 25 u, and four hydrogens on each face, which extra anions balance (two H₂O in an oxide). Restraints kept it within 21 Å, the anions apart, and each hydrogen on an anion near its face. That potential, with D3's dispersion, laid the sheet on the film and set the stack's height. Then r²SCAN+rVV10 relaxed its atoms for up to about eight steps at Γ, and r²SCAN at one other k-point lined up the sheet and the film's middle by the potentials at their atoms. The insulator's edges are medians over 6 cells of the glass alone, which PET-MAD quenched and r²SCAN relaxed. They are from PBE0 with 1/ε∞ of exact exchange, in one snapshot of PET-MAD's zero-point and 300 K vibrations. The sheet is cut from the 2H crystal, as r²SCAN+rVV10 relaxes that. Its edges are the free sheet's in HSE06, each moved as spin–orbit coupling moves r²SCAN's. The code is our DFT code, but for the crystal, the spin–orbit shifts and the glass's ε∞, which are VASP's.", "check_against_measurements": {"summary": "This method failed its check, against 20 barriers for holes by photoemission on MoS₂ and WS₂ of one or more layers. A change of insulator was 1.31 eV off (root mean square), where 0.5 was allowed and predicting no change gives 1.28. The values were 1.0 eV off, and the worst, one each of TiO₂ and ZnO, 2.5 eV. Three changes of channel on silica were 0.95 eV off, against 0.57. Six conduction edges by internal photoemission were from 0.4 eV too low to 1.4 eV too high. These figures are from before hydrogen was tethered to the anions in the melt. The channel's gap, which the barrier for electrons subtracts, is unchecked, as are the density, the permittivity and the bonds.", "properties": {}}, "caveats": ["The barriers rest on the dipoles of the film's faces, which the potential and the assumed amount of hydrogen set, and the standard errors leave that out. The potential feels no long-range field, and nothing keeps a film unpolarised. So a stack's barriers are for the film's middle, between faces whose own can differ by 2 eV. An insulator that is grown on a sheet may meet it quite differently, and its screening of the sheet's gap isn't included.", "A stack has a gap if r²SCAN gives it over 0.3 eV at its one k-point. The others are averaged in, and the mean is unsound if they are the majority.", "By our own rule, a cell is partly crystallised if its cations' strongest Bragg peak is over half a perfect crystal's. Glassy ones have 0.15 to 0.4 of it, and some lie between.", "The hybrid's gaps of these glasses can miss those of real films by about 2 eV either way. Silica's is 9.9 eV against a measured 8.9 (Afanas'ev and Stesmans, 2000).", "The quick quench leaves defects in some films, such as molecules of water, or silicon with under four anions."], "this_stack": {"electron_barrier_ev": 0.014, "hole_barrier_ev": 3.006, "r2scan_gap_at_one_k_point_ev": 1.586}, "mean_of_all_stacks": {"electron_barrier_ev": 0.1, "hole_barrier_ev": 2.92, "percent_with_a_gap": 93.75}, "partly_crystallised": false, "strongest_bragg_peak_of_the_cations": 0.323, "closest_pair_across_without_hydrogen": {"atoms": "Se–O", "angstrom": 2.86}, "hydrogens_on_no_anion": 0, "oxygens_with_two_or_more_hydrogens": 0, "quench_ps": 13.8, "structure_from_learned_potential": {"lattice_angstrom": [[11.424, 0.0, 0.0], [-5.712, 9.894, 0.0], [0.0, 0.0, 25.974]], "sites_fractional": [["W", 0.174, 0.6664, 0.0611], ["Se", 0.8416, 0.3345, 0.9965], ["Se", 0.8409, 0.3322, 0.1244], ["W", 0.341, 0.0004, 0.0603], ["Se", 0.0062, 0.6681, 0.9987], ["Se", 0.0068, 0.667, 0.1251], ["W", 0.175, 0.166, 0.0594], ["Se", 0.8407, 0.8319, 0.9961], ["Se", 0.8388, 0.8333, 0.1239], ["W", 0.3408, 0.4991, 0.0607], ["Se", 0.0081, 0.1669, 0.9953], ["Se", 0.0079, 0.1646, 0.1224], ["W", 0.5073, 0.8337, 0.0601], ["Se", 0.1753, 0.5003, 0.9972], ["Se", 0.1735, 0.4987, 0.1248], ["W", 0.5072, 0.3329, 0.0602], ["Se", 0.1736, 0.9983, 0.996], ["Se", 0.1753, 0.0012, 0.1244], ["W", 0.6732, 0.6655, 0.0601], ["Se", 0.3415, 0.3339, 0.9959], ["Se", 0.3402, 0.3318, 0.1243], ["W", 0.8404, 0.9994, 0.0592], ["Se", 0.5067, 0.6659, 0.9963], ["Se", 0.5077, 0.6671, 0.124], ["W", 0.6739, 0.1668, 0.06], ["Se", 0.3393, 0.832, 0.9967], ["Se", 0.3413, 0.834, 0.1246], ["W", 0.8394, 0.4994, 0.0611], ["Se", 0.5074, 0.1664, 0.996], ["Se", 0.5076, 0.1667, 0.1244], ["W", 0.0071, 0.8346, 0.0613], ["Se", 0.6741, 0.4994, 0.9961], ["Se", 0.673, 0.4994, 0.1247], ["W", 0.0079, 0.3329, 0.0601], ["Se", 0.6734, 0.9999, 0.9957], ["Se", 0.675, 0.0005, 0.1238], ["O", 0.278, 0.0527, 0.2608], ["O", 0.4228, 0.2288, 0.4141], ["O", 0.6967, 0.3845, 0.7963], ["O", 0.249, 0.381, 0.2644], ["O", 0.9939, 0.9099, 0.2312], ["Ta", 0.1162, 0.2702, 0.4691], ["Ta", 0.23, 0.8157, 0.7129], ["Ta", 0.0577, 0.911, 0.8122], ["O", 0.5914, 0.1572, 0.4515], ["Ta", 0.7526, 0.7904, 0.8241], ["O", 0.4205, 0.0993, 0.5909], ["O", 0.6412, 0.6939, 0.3289], ["Ta", 0.9679, 0.5706, 0.4503], ["O", 0.7378, 0.2966, 0.7203], ["N", 0.3626, 0.6258, 0.3586], ["O", 0.3343, 0.9871, 0.6898], ["Ta", 0.5583, 0.025, 0.3972], ["O", 0.6594, 0.5711, 0.5701], ["O", 0.4389, 0.2729, 0.5073], ["N", 0.7111, 0.6234, 0.8452], ["O", 0.7416, 0.9229, 0.7694], ["O", 0.5154, 0.4816, 0.7092], ["Ta", 0.9525, 0.5883, 0.3105], ["O", 0.976, 0.4443, 0.7161], ["O", 0.0438, 0.7406, 0.6947], ["O", 0.9554, 0.5931, 0.5225], ["N", 0.8625, 0.9773, 0.5998], ["O", 0.649, 0.4701, 0.4176], ["Ta", 0.5947, 0.3211, 0.4613], ["O", 0.5586, 0.7477, 0.5781], ["N", 0.3244, 0.5292, 0.6322], ["Ta", 0.2705, 0.2014, 0.8081], ["O", 0.3463, 0.3023, 0.6098], ["Ta", 0.7059, 0.0624, 0.7628], ["O", 0.9311, 0.5753, 0.8173], ["Ta", 0.1996, 0.3532, 0.6077], ["O", 0.3359, 0.7758, 0.7599], ["O", 0.1415, 0.9589, 0.3671], ["O", 0.2322, 0.0572, 0.8514], ["O", 0.5809, 0.9153, 0.3437], ["O", 0.4366, 0.276, 0.7751], ["O", 0.8214, 0.3854, 0.4391], ["Ta", 0.0058, 0.0285, 0.3857], ["O", 0.1172, 0.0756, 0.7706], ["O", 0.7358, 0.1756, 0.3728], ["O", 0.3432, 0.6376, 0.4745], ["Ta", 0.9457, 0.0647, 0.6639], ["N", 0.1887, 0.3254, 0.5353], ["O", 0.8933, 0.7932, 0.7707], ["Ta", 0.4424, 0.7914, 0.8197], ["O", 0.6972, 0.3926, 0.5241], ["O", 0.9584, 0.1648, 0.4021], ["O", 0.4947, 0.8926, 0.4502], ["O", 0.0604, 0.7932, 0.8734], ["N", 0.2415, 0.335, 0.8382], ["Ta", 0.2796, 0.0583, 0.4207], ["O", 0.9176, 0.9123, 0.8568], ["O", 0.1573, 0.6952, 0.4481], ["O", 0.4252, 0.6182, 0.7804], ["O", 0.2883, 0.6264, 0.8537], ["O", 0.297, 0.9584, 0.4759], ["O", 0.4968, 0.9287, 0.6186], ["O", 0.9649, 0.2058, 0.2285], ["O", 0.8577, 0.1457, 0.7008], ["Ta", 0.7202, 0.7528, 0.5909], ["O", 0.0858, 0.7646, 0.2929], ["Ta", 0.7382, 0.6532, 0.3864], ["N", 0.1374, 0.1015, 0.444], ["N", 0.0549, 0.0867, 0.3139], ["O", 0.8376, 0.8138, 0.5238], ["O", 0.9624, 0.9291, 0.6913], ["Ta", 0.1211, 0.6559, 0.8521], ["Ta", 0.8723, 0.3229, 0.6606], ["O", 0.9967, 0.3304, 0.3256], ["Ta", 0.962, 0.9915, 0.5391], ["O", 0.0636, 0.5757, 0.9103], ["O", 0.7645, 0.5468, 0.713], ["O", 0.123, 0.1899, 0.6525], ["Ta", 0.0702, 0.2501, 0.2827], ["O", 0.5808, 0.0279, 0.7112], ["O", 0.3999, 0.0073, 0.3751], ["Ta", 0.3947, 0.5665, 0.4217], ["O", 0.4899, 0.7401, 0.6839], ["Ta", 0.8736, 0.7267, 0.691], ["O", 0.897, 0.6728, 0.4292], ["Ta", 0.2388, 0.4747, 0.8031], ["O", 0.1438, 0.0392, 0.5557], ["Ta", 0.1193, 0.952, 0.287], ["Ta", 0.9102, 0.3095, 0.3912], ["O", 0.2322, 0.4283, 0.7324], ["Ta", 0.6015, 0.3738, 0.7316], ["Ta", 0.8677, 0.3984, 0.778], ["Ta", 0.3214, 0.7965, 0.4843], ["O", 0.3109, 0.7604, 0.5533], ["O", 0.4515, 0.7068, 0.2482], ["O", 0.2523, 0.7211, 0.6583], ["O", 0.7062, 0.1883, 0.6282], ["O", 0.9901, 0.5185, 0.3721], ["O", 0.5261, 0.2539, 0.6772], ["O", 0.8313, 0.2261, 0.8012], ["O", 0.845, 0.4509, 0.6223], ["O", 0.855, 0.8579, 0.392], ["O", 0.9076, 0.4723, 0.2529], ["O", 0.1486, 0.8259, 0.7842], ["O", 0.8847, 0.7059, 0.6138], ["O", 0.9433, 0.1154, 0.5003], ["O", 0.0162, 0.3284, 0.6224], ["O", 0.5924, 0.7911, 0.8512], ["O", 0.0405, 0.3846, 0.4498], ["O", 0.317, 0.838, 0.8625], ["Ta", 0.5243, 0.089, 0.6514], ["Ta", 0.4087, 0.559, 0.7028], ["Ta", 0.5103, 0.7386, 0.3181], ["O", 0.0706, 0.4795, 0.8099], ["O", 0.5593, 0.9845, 0.8113], ["Ta", 0.8098, 0.5375, 0.5696], ["O", 0.7177, 0.741, 0.663], ["O", 0.5816, 0.6451, 0.426], ["N", 0.8043, 0.5977, 0.3283], ["O", 0.2787, 0.3784, 0.4273], ["Ta", 0.4029, 0.7398, 0.617], ["Ta", 0.3315, 0.1779, 0.5627], ["H", 0.9551, 0.9641, 0.2211], ["H", 0.2949, 0.4665, 0.2469], ["H", 0.4915, 0.7152, 0.2146], ["H", 0.9202, 0.3985, 0.2422], ["H", 0.6617, 0.5236, 0.8528], ["H", 0.3223, 0.9249, 0.8586], ["H", 0.8618, 0.6004, 0.8262], ["H", 0.002, 0.7748, 0.9027]]}, "structure_after_r2scan": {"lattice_angstrom": [[11.424, 0.0, 0.0], [-5.712, 9.894, 0.0], [0.0, 0.0, 25.974]], "sites_fractional": [["W", 0.1138, 0.61, 0.0643], ["Se", 0.7815, 0.2775, 0.0001], ["Se", 0.7811, 0.276, 0.1287], ["W", 0.282, 0.9434, 0.0635], ["Se", 0.9457, 0.61, 0.001], ["Se", 0.9475, 0.6112, 0.129], ["W", 0.114, 0.1099, 0.0633], ["Se", 0.7802, 0.7757, 0.9995], ["Se", 0.7804, 0.7774, 0.1284], ["W", 0.28, 0.4426, 0.0643], ["Se", 0.9472, 0.1101, 0.9991], ["Se", 0.9472, 0.1079, 0.1276], ["W", 0.4473, 0.777, 0.0641], ["Se", 0.114, 0.4429, 0.0002], ["Se", 0.1134, 0.443, 0.1287], ["W", 0.4472, 0.2763, 0.0641], ["Se", 0.1138, 0.9423, 0.9994], ["Se", 0.1165, 0.9444, 0.1273], ["W", 0.6143, 0.6097, 0.0643], ["Se", 0.2812, 0.2775, 0.9995], ["Se", 0.2798, 0.2751, 0.1284], ["W", 0.7805, 0.9429, 0.0634], ["Se", 0.447, 0.6096, 0.0], ["Se", 0.4474, 0.61, 0.1283], ["W", 0.6143, 0.1104, 0.0639], ["Se", 0.2807, 0.7755, 0.9998], ["Se", 0.2808, 0.7773, 0.1286], ["W", 0.7803, 0.4432, 0.0648], ["Se", 0.4482, 0.1106, 0.9993], ["Se", 0.4475, 0.1096, 0.1283], ["W", 0.947, 0.7771, 0.0644], ["Se", 0.6144, 0.4432, 0.0], ["Se", 0.6133, 0.4426, 0.1288], ["W", 0.9476, 0.2759, 0.0643], ["Se", 0.6133, 0.9432, 0.9994], ["Se", 0.6149, 0.944, 0.1281], ["O", 0.2781, 0.0579, 0.2499], ["O", 0.4458, 0.2478, 0.4115], ["O", 0.7126, 0.4018, 0.7948], ["O", 0.2727, 0.3943, 0.2585], ["O", 0.9918, 0.9082, 0.2324], ["Ta", 0.1401, 0.2778, 0.4677], ["Ta", 0.2419, 0.8311, 0.7117], ["Ta", 0.0711, 0.9281, 0.8131], ["O", 0.6179, 0.1837, 0.4521], ["Ta", 0.7625, 0.8034, 0.8221], ["O", 0.4398, 0.1245, 0.5877], ["O", 0.6607, 0.7047, 0.3225], ["Ta", 0.9865, 0.5993, 0.4499], ["O", 0.7523, 0.3112, 0.7198], ["N", 0.3835, 0.639, 0.356], ["O", 0.3464, 0.002, 0.6878], ["Ta", 0.5903, 0.0469, 0.3997], ["O", 0.6737, 0.5876, 0.5727], ["O", 0.457, 0.2976, 0.5052], ["N", 0.7149, 0.6332, 0.8406], ["O", 0.7469, 0.9346, 0.7678], ["O", 0.5261, 0.4951, 0.7097], ["Ta", 0.981, 0.6026, 0.3085], ["O", 0.989, 0.4591, 0.715], ["O", 0.0564, 0.7611, 0.6936], ["O", 0.9742, 0.6244, 0.5222], ["N", 0.8836, 0.9956, 0.5989], ["O", 0.6731, 0.4887, 0.4146], ["Ta", 0.6138, 0.3431, 0.4603], ["O", 0.5719, 0.7655, 0.5774], ["N", 0.3355, 0.5424, 0.6308], ["Ta", 0.2851, 0.2164, 0.8073], ["O", 0.3653, 0.3175, 0.6108], ["Ta", 0.7165, 0.0777, 0.761], ["O", 0.9444, 0.5892, 0.8181], ["Ta", 0.2164, 0.3602, 0.6091], ["O", 0.3448, 0.7874, 0.7588], ["O", 0.1687, 0.9806, 0.3623], ["O", 0.241, 0.0734, 0.8522], ["O", 0.6131, 0.9296, 0.3511], ["O", 0.4522, 0.2876, 0.7746], ["O", 0.8536, 0.4116, 0.4408], ["Ta", 0.0296, 0.0456, 0.3821], ["O", 0.1301, 0.0907, 0.7706], ["O", 0.7696, 0.1979, 0.3763], ["O", 0.3674, 0.6603, 0.4707], ["Ta", 0.9647, 0.0902, 0.6626], ["N", 0.205, 0.3183, 0.537], ["O", 0.9055, 0.8088, 0.7695], ["Ta", 0.4559, 0.8094, 0.8187], ["O", 0.7174, 0.4198, 0.5225], ["O", 0.9903, 0.1849, 0.4006], ["O", 0.5226, 0.9192, 0.4542], ["O", 0.0763, 0.8087, 0.8728], ["N", 0.2553, 0.3505, 0.8364], ["Ta", 0.3057, 0.0752, 0.4166], ["O", 0.9264, 0.921, 0.8565], ["O", 0.1773, 0.7158, 0.4472], ["O", 0.4406, 0.6361, 0.7787], ["O", 0.3026, 0.6423, 0.8523], ["O", 0.32, 0.9781, 0.4732], ["O", 0.5038, 0.9427, 0.6163], ["O", 0.9829, 0.2427, 0.2309], ["O", 0.8679, 0.1607, 0.7005], ["Ta", 0.7334, 0.7702, 0.5906], ["O", 0.1103, 0.7796, 0.2925], ["Ta", 0.76, 0.6703, 0.3801], ["N", 0.1631, 0.1162, 0.4412], ["N", 0.0744, 0.1047, 0.3109], ["O", 0.8509, 0.8248, 0.5244], ["O", 0.9671, 0.9493, 0.6918], ["Ta", 0.135, 0.6704, 0.8533], ["Ta", 0.8845, 0.3362, 0.6596], ["O", 0.0384, 0.364, 0.3286], ["Ta", 0.9808, 0.0027, 0.5382], ["O", 0.0851, 0.5955, 0.912], ["O", 0.7764, 0.564, 0.711], ["O", 0.1485, 0.2059, 0.6573], ["Ta", 0.0945, 0.2746, 0.2815], ["O", 0.5927, 0.0436, 0.709], ["O", 0.4343, 0.0288, 0.3741], ["Ta", 0.4165, 0.5824, 0.4193], ["O", 0.5002, 0.7566, 0.682], ["Ta", 0.8856, 0.7466, 0.6918], ["O", 0.9156, 0.7, 0.4277], ["Ta", 0.2529, 0.4918, 0.8025], ["O", 0.1619, 0.047, 0.555], ["Ta", 0.1294, 0.9618, 0.2829], ["Ta", 0.944, 0.3362, 0.3928], ["O", 0.2458, 0.4463, 0.7314], ["Ta", 0.6152, 0.3897, 0.7309], ["Ta", 0.8831, 0.413, 0.7779], ["Ta", 0.3429, 0.8149, 0.4832], ["O", 0.3219, 0.7707, 0.5516], ["O", 0.487, 0.7726, 0.2495], ["O", 0.2622, 0.7363, 0.6565], ["O", 0.7175, 0.2052, 0.6277], ["O", 0.0143, 0.5417, 0.3736], ["O", 0.5395, 0.2688, 0.6769], ["O", 0.8427, 0.2396, 0.8005], ["O", 0.8691, 0.4683, 0.6192], ["O", 0.8761, 0.8739, 0.3837], ["O", 0.9423, 0.4879, 0.2517], ["O", 0.1614, 0.8459, 0.7824], ["O", 0.9007, 0.727, 0.6143], ["O", 0.9618, 0.121, 0.4964], ["O", 0.0243, 0.322, 0.6236], ["O", 0.604, 0.807, 0.8498], ["O", 0.0666, 0.3951, 0.4518], ["O", 0.3319, 0.8537, 0.8623], ["Ta", 0.5334, 0.1038, 0.6492], ["Ta", 0.4221, 0.5754, 0.7023], ["Ta", 0.5363, 0.7612, 0.3177], ["O", 0.0832, 0.4935, 0.8096], ["O", 0.5689, 0.0019, 0.8093], ["Ta", 0.8295, 0.5611, 0.5697], ["O", 0.7282, 0.757, 0.6629], ["O", 0.6034, 0.664, 0.4215], ["N", 0.8303, 0.6128, 0.3254], ["O", 0.302, 0.3935, 0.4285], ["Ta", 0.4134, 0.753, 0.6158], ["Ta", 0.3453, 0.1986, 0.5596], ["H", 0.8968, 0.8777, 0.2307], ["H", 0.3011, 0.4181, 0.2232], ["H", 0.4722, 0.7229, 0.2177], ["H", 0.9375, 0.4048, 0.2401], ["H", 0.6574, 0.5323, 0.845], ["H", 0.3384, 0.9416, 0.8607], ["H", 0.8737, 0.6118, 0.8276], ["H", 0.0432, 0.811, 0.9069]]}, "definitions": "The barrier for holes is the channel's valence edge less the insulator's, and that for electrons is the insulator's conduction edge less the channel's. By our own rule, the glass's valence edge passes over one filled level for every 20 anions, which in oxides usually puts it 0.2 to 0.7 eV under the highest, and with nitrogen can put it further. Its conduction edge passes over up to as many empty levels that are spread over fewer than ten atoms.", "run_times": ["r²SCAN and HSE06 on the channel in our DFT code, 2 runs (3 to 12 atoms): 24 to 45 s each on 16 vCPUs (AMD EPYC, Intel Xeon).", "melt, quench and vibrations of the glass with PET-MAD, 6 runs (98 atoms): 808 to 2,066 s each on 4 vCPUs (AMD EPYC, Intel Xeon).", "r²SCAN relaxation of the glass in our DFT code, 6 runs (98 atoms): 106 to 384 s each on 16 vCPUs (AMD EPYC).", "levels of the glass in our DFT code, once with HSE06 and twice with dielectric-dependent PBE0, 6 runs (98 atoms): 179 to 394 s each on 16 vCPUs (AMD EPYC).", "melt and quench of the film with PET-MAD, 16 runs (130 atoms): 721 to 2,483 s each on 4 vCPUs (AMD EPYC, Intel Xeon).", "relaxation of the sheet on the film with PET-MAD and D3, 16 runs (166 atoms): 182 to 641 s each on 4 vCPUs (AMD EPYC, Intel Xeon).", "r²SCAN+rVV10 relaxation of the stack in our DFT code, 16 runs (166 atoms): 84 to 147 s each on 16 vCPUs (AMD EPYC, Intel Xeon)."]}